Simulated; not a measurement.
{"formula": "LaScO3", "space_group": "Pnma", "property": "relaxed structure and ground state", "method": {"name": "LAK", "program": "VASP 6.6.1", "in_general": "The crystal is relaxed with density functional theory in VASP, a plane-wave PAW code, using LAK, a meta-GGA functional, with spin. DFT starts from a learned potential's guess (PET-MAD or PET-OMat) where that lies near the starting structure, and from the starting structure too where the guess goes far. A few collinear magnetic orders are tried wherever a moment survives, and the relaxation keeps the starting symmetry unless such an order lowers it. All this is at 0 K, for perfectly ordered crystals, without zero-point energy, spin–orbit coupling, a Hubbard U or long-range dispersion forces. VASP gives the energies, forces and stresses, and our own optimiser moves the atoms and the cell, with the stress corrected for the finite cutoff."}, "values": {"volume_Å3_per_atom": 13.65, "density_g_per_cm3": 5.64, "formation_energy_eV_per_atom": -3.829, "band_gap_eV": 4.65, "least_direct_gap_eV": 4.65, "magnetic_order": "none"}, "structure": {"cell": {"a": 5.841, "b": 8.171, "c": 5.72}, "sites": [["La", "4c", 0.0422, 0.25, 0.4905], ["Sc", "4a", 0, 0, 0], ["O", "4c", 0.4678, 0.25, 0.5974], ["O", "8d", 0.2025, 0.5512, 0.7024]], "relaxed_in": "LAK", "starting_structure": "a measured one from the Crystallography Open Database", "before_relaxation": {"space_group": "Pnma", "cell": {"a": 5.791, "b": 8.095, "c": 5.68}, "sites": [["La", "4c", 0.0428, 0.25, 0.49], ["Sc", "4a", 0, 0, 0], ["O", "4c", 0.4723, 0.25, 0.5968], ["O", "8d", 0.2042, 0.5521, 0.7073]]}}, "measured": ["Measured at an unlisted temperature: a = 5.791 Å, b = 8.095 Å and c = 5.680 Å (Liferovich and Mitchell, Journal of Solid State Chemistry 177, 2188, 2004; COD 1532823). The relaxed volume is 2.5% larger. In the measured cell, the relaxed fractional coordinates put every atom within 0.03 Å of its measured place."], "notes_on_the_results": {"notes": ["Relaxed LaScO₃: space group Pnma, 20 atoms in the primitive cell, 13.65 Å³ per atom, 5.64 g/cm³", "Neighbours: La has 8 O at 2.40 to 2.90 Å [2 more O at 3.39 to 3.41 Å]. Sc has 6 O (2 at 2.11 and 4 at 2.13 Å) [ScO₆ octahedron]. O1 has 2 Sc at 2.13 Å (148° apart) and 2 La at 2.40 and 2.56 Å. O2 has 2 Sc at 2.11 and 2.13 Å (149° apart) and 3 La (1 at 2.43, 1 at 2.75 and 1 at 2.90 Å). The shortest La–Sc distance is 3.37 Å.", "Formation energy: −3.829 eV per atom, from double hcp La (space group P6_3/mmc, antiferromagnetic in LAK, unlike the real metal), hcp Sc (space group P6_3/mmc, ferromagnetic in LAK, unlike the real metal) and O₂ molecules.", "Magnetism: no moments survive from a start with parallel spins.", "Band gap (LAK): 4.65 eV, direct, at Γ."]}, "run_times": {"this_calculation": ["VASP, LAK single point, 2 runs (20 atoms): 42 min (24 k-points, spin-polarised, light settings) and 49 min (72 k-points) on 4 vCPUs (AMD EPYC).", "The learned potential PET-OMat, finite-difference Hessian to precondition DFT's relaxation (20 atoms): 13 s on 4 vCPUs (AMD EPYC).", "VASP, LAK relaxation (20 atoms, 24 k-points, 3 steps): 8.5 min on 16 vCPUs (Intel Xeon).", "VASP, LAK single point with band energies (20 atoms, 36 k-points, bands at 106 k-points): 16 min on 16 vCPUs (AMD EPYC).", "Together these used 13 vCPU-hours."]}}